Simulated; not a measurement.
{"material": "amorphous Si₇₀H₁₁N₁₁C₈ at 2.339 g/cm³", "family": "covalent amorphous films", "design": {"base": "Si", "second": "N", "second_percent": 11, "third": "C", "third_percent": 8, "fourth": "H", "fourth_percent": 11, "packing": 97}, "nominal_atomic_percent": {"C": 8.0, "H": 11.0, "N": 11.0, "Si": 70.0}, "method": "One cell of this glass, which learned potentials quenched from the melt and DFT then relaxed. One cell's values scatter about the glass's. Springs hindered gas molecules from forming while it was hot, and where there is Si they also hinder any O from bonding to C or H. The density is an input. So fast a quench leaves far more dangling bonds than a real film has, and the composition may really crystallise or unmix. VASP then calculated the cells in r²SCAN+rVV10 at one k-point, without spin. A cell counts as relaxed if no force is over 0.15 eV/Å. A learned potential proposes how the ions follow a strain or a field, and directions in which it slides are pinned. That can leave one cell's modulus a fifth too high. The moduli are Voigt's averages, an upper bound. Neighbours are counted within 0.4 Å of the sum of their covalent radii but not across four-membered rings, and their means are over the atoms other than hydrogen. The mean bond length averages each kind of bond's median, and leaves out bonds to hydrogen. The formation energy is from the elements' crystals and molecules, whose runs had their own cutoff and k-meshes, with no correction. The electrons' responses are plain r²SCAN's. The spectrum is of independent electrons on a finer mesh, with the empty bands raised by HSE06's shift. The index is at 633 nm, from ε∞ in a finite field, with that spectrum's dispersion. A defect's absorption can pull a cell's index below √ε∞.", "check_against_measurements": {"summary": "Against measurements on deposited films, at their measured densities, this method's mean error, and its root-mean-square error in a change, were: Young's modulus 15% high and 31% (9 cases, and 4 with no value); index 31% high and 76% (10 cases, and 7 with no value); dielectric constant κ 4% low and 23% (13 cases, and 1 with no value). Over amorphous materials of all sorts, they were 1% high and 2% for 50 bond lengths, and 1% high and 13% for 53 coordination numbers. The index did no better than predicting no change. No formation energy or thermal conductivity was compared.", "properties": {"Young's modulus": {"bar": "missed, with an error in a change of 31%, against a bar of 22% and 143% for predicting no change", "least_change_taken_as_resolved": "37%"}, "dielectric constant κ": {"bar": "missed, with an error in a change of 23%, against a bar of 15% and 40% for predicting no change", "least_change_taken_as_resolved": "27%"}, "mean bond length": {"bar": "missed, with an error in a change of 2.7% among films, against a bar of 2% and 22% for predicting no change", "least_change_taken_as_resolved": "4%"}, "mean coordination number": {"bar": "missed, with an error in a change of 13% (15% among films), against a bar of 10% and 69% for predicting no change", "least_change_taken_as_resolved": "17%"}}, "failed": {"refractive index": "an error in a change of 76%, against a bar of 3.5% and 18% for predicting no change"}}, "atoms_in_the_cell": {"C": 9, "H": 12, "N": 12, "Si": 77}, "density_g_per_cm3": 2.339, "youngs_modulus_gpa": 129.625, "mean_coordination": 3.837, "mean_bond_length_angstrom": 2.151, "formation_energy_ev_per_atom": -0.01, "pressure_gpa": -0.944, "bulk_modulus_gpa": 82.767, "shear_modulus_gpa": 52.311, "hse06_gap_between_levels_at_gamma_ev": 0.611, "failures": ["It gave no response to a field. Its ε∞ was very uneven or far too large, as a level in the gap can make it, and is left out."], "structure_from_the_learned_potential": {"cubic_cell_side_angstrom": 12.028, "positions_angstrom": {"C": [[3.551, 7.294, 10.385], [5.013, 4.952, 9.648], [5.713, 6.118, 0.359], [2.678, 8.12, 1.184], [3.258, 6.192, 7.268], [2.96, 5.06, 0.017], [2.012, 4.411, 9.313], [0.066, 3.955, 11.882], [6.451, 7.744, 9.874]], "H": [[7.688, 7.015, 4.96], [10.62, 4.74, 3.151], [9.016, 4.542, 8.352], [9.424, 6.245, 2.403], [5.695, 6.03, 5.998], [8.886, 1.402, 0.935], [9.439, 3.804, 6.942], [7.007, 5.825, 7.95], [4.527, 11.061, 9.283], [2.561, 10.908, 5.03], [1.575, 11.469, 7.044], [8.11, 5.102, 6.126]], "N": [[1.251, 5.652, 1.997], [0.723, 6.809, 11.409], [4.052, 10.353, 2.495], [2.429, 2.291, 11.411], [3.932, 5.562, 2.783], [1.942, 0.293, 2.63], [2.763, 3.013, 2.054], [4.98, 3.236, 0.294], [7.777, 5.342, 10.415], [4.088, 0.671, 0.955], [5.265, 9.075, 0.232], [5.446, 7.904, 2.774]], "Si": [[0.32, 4.109, 8.454], [3.583, 2.276, 0.675], [9.773, 8.187, 6.734], [8.133, 1.061, 7.189], [0.392, 10.943, 7.787], [6.235, 2.38, 6.703], [4.457, 0.521, 9.277], [3.048, 11.457, 1.591], [7.045, 4.754, 3.235], [3.287, 9.111, 9.961], [8.756, 7.828, 0.335], [11.49, 10.232, 3.93], [9.329, 5.187, 9.642], [5.427, 9.055, 6.78], [4.72, 4.773, 11.568], [1.47, 2.01, 2.668], [10.409, 1.225, 10.387], [5.597, 9.261, 9.092], [2.179, 9.766, 0.129], [1.691, 7.267, 2.66], [8.15, 9.58, 1.715], [4.53, 6.967, 6.12], [11.964, 10.094, 11.579], [5.201, 3.323, 8.727], [6.551, 5.968, 9.347], [1.357, 11.644, 4.149], [2.884, 2.549, 6.186], [2.743, 4.743, 1.819], [4.458, 0.872, 6.887], [0.076, 5.695, 0.635], [2.449, 6.857, 11.779], [0.002, 2.037, 7.15], [7.584, 9.057, 5.788], [12.001, 8.046, 10.35], [10.246, 0.813, 0.661], [0.259, 5.575, 6.567], [5.822, 0.421, 1.101], [8.465, 5.744, 4.833], [6.735, 2.766, 4.422], [9.85, 2.462, 6.474], [5.465, 6.214, 2.261], [9.98, 11.022, 2.21], [2.334, 1.192, 10.04], [7.374, 10.55, 10.03], [5.188, 10.81, 3.767], [8.311, 0.584, 9.426], [3.242, 6.401, 4.204], [5.27, 7.605, 11.291], [4.354, 8.827, 1.722], [1.734, 7.303, 7.028], [6.545, 2.436, 0.217], [7.573, 5.813, 0.064], [10.07, 3.506, 2.526], [10.037, 7.417, 9.047], [6.412, 0.69, 3.321], [8.548, 11.225, 5.851], [0.284, 11.886, 9.943], [6.676, 9.006, 3.506], [10.66, 6.618, 5.191], [11.629, 7.951, 3.419], [6.389, 1.762, 10.021], [6.504, 10.366, 0.208], [10.7, 10.32, 6.22], [11.72, 2.589, 1.227], [4.202, 10.829, 5.834], [10.945, 3.638, 10.381], [2.508, 4.954, 5.95], [3.407, 5.789, 9.094], [1.381, 8.94, 8.606], [2.796, 2.872, 8.496], [1.003, 1.772, 5.038], [8.092, 3.933, 1.323], [1.819, 3.91, 11.12], [8.245, 8.414, 10.162], [10.44, 7.001, 1.621], [9.119, 2.337, 4.286], [8.635, 0.151, 3.739]]}}, "structure_relaxed_by_dft": {"cubic_cell_side_angstrom": 12.028, "positions_angstrom": {"C": [[3.549, 7.305, 10.407], [5.001, 4.948, 9.64], [5.719, 6.091, 0.37], [2.697, 8.113, 1.204], [3.216, 6.216, 7.296], [2.969, 5.053, 0.03], [2.007, 4.41, 9.334], [0.068, 3.926, 11.909], [6.441, 7.752, 9.869]], "H": [[8.021, 7.198, 4.181], [10.639, 4.703, 3.181], [9.021, 4.438, 8.363], [9.409, 6.154, 2.407], [5.675, 6.091, 6.038], [8.895, 1.406, 1.05], [9.313, 3.955, 6.69], [6.999, 5.83, 7.934], [4.622, 11.088, 9.093], [2.662, 10.843, 5.19], [1.563, 11.478, 7.061], [7.865, 5.706, 6.002]], "N": [[1.259, 5.635, 2.009], [0.719, 6.793, 11.436], [4.069, 10.328, 2.524], [2.446, 2.275, 11.416], [3.941, 5.552, 2.791], [1.978, 0.274, 2.696], [2.765, 3.001, 2.066], [4.978, 3.219, 0.299], [7.757, 5.326, 10.402], [4.093, 0.658, 0.995], [5.307, 9.05, 0.272], [5.474, 7.867, 2.809]], "Si": [[0.304, 4.115, 8.463], [3.588, 2.261, 0.691], [9.735, 8.161, 6.729], [8.146, 1.109, 7.18], [0.37, 10.963, 7.797], [6.238, 2.391, 6.674], [4.451, 0.533, 9.253], [3.069, 11.433, 1.625], [7.046, 4.68, 3.198], [3.303, 9.145, 10.021], [8.74, 7.806, 0.342], [11.511, 10.167, 3.974], [9.302, 5.148, 9.632], [5.35, 9.092, 6.829], [4.721, 4.755, 11.566], [1.49, 2.001, 2.712], [10.377, 1.248, 10.407], [5.575, 9.305, 9.134], [2.21, 9.759, 0.145], [1.695, 7.256, 2.656], [8.169, 9.55, 1.747], [4.491, 7.003, 6.143], [11.981, 10.052, 11.575], [5.198, 3.314, 8.713], [6.532, 5.975, 9.335], [1.33, 11.653, 4.183], [2.843, 2.58, 6.21], [2.754, 4.731, 1.826], [4.426, 0.938, 6.855], [0.079, 5.664, 0.657], [2.456, 6.846, 11.798], [11.933, 2.061, 7.214], [7.528, 9.118, 5.842], [11.983, 8.006, 10.367], [10.235, 0.82, 0.686], [0.258, 5.528, 6.531], [5.842, 0.411, 1.089], [8.484, 5.852, 4.649], [6.758, 2.709, 4.392], [9.807, 2.575, 6.435], [5.482, 6.177, 2.27], [10.036, 10.98, 2.192], [2.323, 1.158, 10.062], [7.394, 10.553, 10.048], [5.237, 10.797, 3.764], [8.315, 0.592, 9.411], [3.248, 6.387, 4.204], [5.286, 7.585, 11.314], [4.379, 8.8, 1.752], [1.644, 7.274, 7.201], [6.541, 2.417, 0.176], [7.571, 5.79, 0.061], [10.085, 3.489, 2.526], [10.018, 7.381, 9.041], [6.471, 0.638, 3.289], [8.555, 11.258, 5.856], [0.243, 11.888, 9.982], [6.706, 8.975, 3.554], [10.665, 6.579, 5.187], [11.619, 7.901, 3.409], [6.386, 1.767, 9.992], [6.53, 10.355, 0.229], [10.683, 10.305, 6.255], [11.742, 2.554, 1.246], [4.22, 10.897, 5.811], [10.929, 3.647, 10.404], [2.509, 4.957, 5.96], [3.394, 5.807, 9.125], [1.382, 8.991, 8.661], [2.777, 2.855, 8.52], [0.959, 1.755, 5.097], [8.115, 3.894, 1.279], [1.825, 3.902, 11.142], [8.248, 8.409, 10.176], [10.407, 6.928, 1.614], [9.14, 2.279, 4.257], [8.679, 0.093, 3.714]]}}, "run_times": ["melt and quenches on learned NEPs in LAMMPS, and an anneal on PET-MAD-S 1.6, 6 runs (107 to 110 atoms): 4,404 to 5,458 s each on 4 vCPUs (AMD EPYC).", "r²SCAN+rVV10 relaxation in VASP, 6 runs (107 to 110 atoms): 419 to 822 s each on 16 vCPUs (AMD EPYC, Intel Xeon).", "r²SCAN response to a field in VASP, 3 runs (109 to 110 atoms): 909 to 2,118 s each on 16 vCPUs (AMD EPYC, Intel Xeon).", "r²SCAN+rVV10 force constants in VASP, 3 runs (109 to 110 atoms): 597 to 681 s each on 16 vCPUs (AMD EPYC, Intel Xeon).", "r²SCAN+rVV10 elastic constants in VASP, 6 runs (107 to 110 atoms): 862 to 3,352 s each on 16 vCPUs (AMD EPYC, Intel Xeon).", "HSE06 levels in VASP, 4 runs (107 to 110 atoms): 115 to 253 s each on 16 vCPUs (AMD EPYC, Intel Xeon).", "r²SCAN optical spectrum in VASP, 4 runs (107 to 110 atoms): 519 to 946 s each on 16 vCPUs (AMD EPYC, Intel Xeon).", "r²SCAN response to a field in VASP, with no result: 77 s on 16 vCPUs (Intel Xeon)."]}